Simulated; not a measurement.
{"formula": "Sc4AsPS2", "space_group": "P2/m", "property": "relaxed structure and formation energy", "method": {"name": "r²SCAN", "program": "dft", "known_error": "On compounds other than oxides and halides in our tests, it missed measured formation enthalpies by 0.06 eV per atom and volumes by 1.6% on average. Its competing phases and elements may have used any of our builds. Put on one zero, their energies agreed within 0.13 meV per atom in nine of ten, but about one magnetic run in fifty ended in another state."}, "notes": ["A learned potential took the relaxation's first steps, and DFT finished it. No distortion of lower symmetry was looked for, except any that an order of spins or orbitals brings, so the crystal may be unstable against one.", "The hull is built from a list of measured and predicted phases of these elements, in the same method. Most of those were relaxed by a learned potential and then loosely by DFT, which in a few left the potential's cell as it was.", "In our tests the cohesive energies of 22 transition metals missed by 0.4 eV per atom on average, and a compound carries its elements' errors in proportion.", "The states at the Fermi level are averaged over about 0.1 eV.", "A label such as Sc1 counts that element's sites, in the structure's order.", "The formation energy is relative to hcp Sc (ferromagnetic in r²SCAN, unlike the real metal; the moments lower that metal by about 40 meV per Sc atom), black As (not its usual form), black P (measured enthalpies usually start from red P or else from white P, which lies higher) and orthorhombic S₈.", "Our list of phases has no other structure of this formula, so none was compared."], "structure": {"cell": {"a": 6.507, "b": 3.75, "c": 6.509, "beta": 109.41}, "sites": [["Sc", "2m", 0.2432, 0, 0.7419], ["Sc", "2n", 0.2474, 0.5, 0.2552], ["As", "1a", 0, 0, 0], ["P", "1f", 0, 0.5, 0.5], ["S", "1e", 0.5, 0.5, 0], ["S", "1g", 0.5, 0, 0.5]], "relaxed_in": "r²SCAN", "before_relaxation": {"source": "a calculated one from the Alexandria database", "space_group": "P2/m", "cell": {"a": 6.513, "b": 3.757, "c": 6.519, "beta": 109.5}, "sites": [["Sc", "2m", 0.244, 0, 0.7416], ["Sc", "2n", 0.2489, 0.5, 0.2563], ["As", "1a", 0, 0, 0], ["P", "1f", 0, 0.5, 0.5], ["S", "1e", 0.5, 0.5, 0], ["S", "1g", 0.5, 0, 0.5]]}}, "values": {"formation_energy_eV_per_atom": -1.916, "energy_above_hull_meV_per_atom": 9, "cohesive_energy_eV_per_atom": 5.45, "band_gap_eV": 0.0, "states_at_fermi_level_per_eV_per_atom": 0.38, "unenhanced_sommerfeld_coefficient_mJ_per_K2_per_mol_of_atoms": 0.9, "density_g_per_cm3": 3.88, "volume_Å3_per_atom": 18.72, "magnetic_order": "none", "dimensions_of_bonding": 3, "is_polar": false, "nearest_neighbours_Å": {"Sc–P": 2.61, "Sc–S": 2.65, "Sc–As": 2.66}, "neighbours": {"Sc1": "2 P at 2.62 Å, 3 S (1 at 2.65 and 2 at 2.69 Å), 1 As at 2.66 Å and 12 Sc at 3.65 to 3.87 Å [ScP₂S₃As octahedron]", "Sc2": "1 P at 2.61 Å, 3 S (2 at 2.65 and 1 at 2.70 Å), 2 As at 2.66 Å and 12 Sc at 3.69 to 3.82 Å [ScPS₃As₂ octahedron]", "As": "6 Sc at 2.66 Å", "P": "6 Sc (2 at 2.61 and 4 at 2.62 Å)", "S1": "6 Sc (4 at 2.69 and 2 at 2.70 Å)", "S2": "6 Sc at 2.65 Å"}, "lowest_mixture_of_other_formulas": [{"formula": "Sc3As2S", "space_group": "Immm", "share_of_atoms": 0.375, "formation_energy_eV_per_atom": -1.797, "structure_is_from": "OQMD"}, {"formula": "Sc3PS2", "space_group": "Immm", "share_of_atoms": 0.375, "formation_energy_eV_per_atom": -2.025, "structure_is_from": "Alexandria"}, {"formula": "Sc2PS", "space_group": "R-3m", "share_of_atoms": 0.25, "formation_energy_eV_per_atom": -1.966, "structure_is_by_analogy": true}], "energy_above_that_mixture_meV_per_atom": 9}, "notes_on_the_results": {"notes": ["Through its 1 As, 2 P and 3 S, Sc1 shares edges with 12 Sc, and corners with 6 Sc (Sc–P/S/As–Sc 180°). Through its 2 As, 1 P and 3 S, Sc2 shares edges with 12 Sc, and corners with 6 Sc (Sc–P/S/As–Sc 180°).", "No lower state came from starting with parallel spins."]}, "run_times": {"relaxation_and_ground_state": ["The learned potential PET-MAD, first guess at the structure, which DFT may not use (8 atoms): 9 s on 4 vCPUs (Intel Xeon).", "r²SCAN single point, 4 runs (8 atoms): from 11 s (54 k-points, spin-polarised) to 19 s (240 k-points, spin-polarised, light settings) on 4 vCPUs (AMD EPYC), summing to 61 s.", "r²SCAN single point (8 atoms, 616 k-points): 9 s on 16 vCPUs (AMD EPYC).", "r²SCAN relaxation (8 atoms, 250 k-points, 5 steps): 14 s on 16 vCPUs (AMD EPYC).", "r²SCAN single point with band energies (8 atoms, 288 k-points, bands at 414 k-points): 8 s on 16 vCPUs (AMD EPYC).", "Together these used 13 vCPU-minutes."]}}